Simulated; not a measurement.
{"formula": "Sc6Pt2S", "space_group": "P2_1/c", "property": "plasma frequency and Fermi velocity", "method": {"name": "r²SCAN", "program": "The DFT code and BoltzTraP2 26.3.1", "known_error": "In our tests on 28 metals, its plasma frequencies missed the measured ones by 13% in the median and were mostly too high, most of all in the magnets Fe and FeSn, at 1.7 and 2.6 times the measured."}, "notes": ["BoltzTraP2 interpolated the bands from 1133 irreducible k-points. The sums over the Fermi surface are at 300 K, without spin–orbit coupling. The plasma frequency is Drude's, unscreened. All electrons are taken to have one mean free path λ, which isn't calculated. Correlations that make electrons heavier are left out.", "These are the figures of the magnetic order that is given, and can change much with that order."], "caution": "The crystal's structure or ground state is in some doubt; see the notes after the results.", "values": {"plasma_frequency_eV": 1.7, "rms_fermi_velocity_1e5_m_per_s": 1.69, "resistivity_times_mean_free_path_1e-16_ohm_m2": 31.8, "lowest_plasma_frequency_eV": 1.38, "highest_plasma_frequency_eV": 1.95, "resistivity_times_mean_free_path_along_best_axis_1e-16_ohm_m2": 26.2, "resistivity_times_mean_free_path_along_worst_axis_1e-16_ohm_m2": 42.3, "spin_polarisation_of_current_percent": -17}, "structure": {"cell": {"a": 6.114, "b": 6.681, "c": 10.97, "beta": 121.8}, "sites": [["Sc", "4e", 0.1194, 0.0372, 0.2563], ["Sc", "4e", 0.2539, 0.6717, 0.0661], ["Sc", "4e", 0.3991, 0.1891, 0.0651], ["Pt", "4e", 0.3077, 0.1041, 0.7606], ["S", "2a", 0, 0, 0]], "relaxed_in": "r²SCAN", "starting_structure": "a calculated one from the Alexandria database"}, "ground_state": {"method": "r²SCAN", "program": "dft", "energy_above_hull_meV_per_atom": 82, "magnetic_order": "ferromagnetic", "kind_of_order_is_decided_in_this_method": false}, "notes_on_the_results": {"notes": ["The plasma frequency is 1.95 eV along b, 1.73 at 4° from a and 1.38 at 4° from the normal to the ab plane, with a root mean square of 1.70.", "The resistivity times λ is 26.2 × 10⁻¹⁶ Ω m² along b, 30.6 at 2° from a and 42.3 at 2° from the normal to the ab plane, with a harmonic mean of 31.8.", "The mean plasma frequency is 1.09 eV for the majority spin and 1.30 eV for the minority spin, which add in squares. In these sums the two spins have 0.38 and 0.44 states per eV and atom, with root-mean-square velocities of 1.59 and 1.78 × 10⁵ m/s. With one relaxation time, the current's spin polarisation is 17%, in favour of the minority spin.", "The remaining notes are on the crystal's structure and ground state.", "The magnetic order is undecided, since a rougher run with opposed spins, which are slight within the atomic spheres, ended near or below parallel spins and wasn't followed up. DFT often gives a metal weak moments that the real one lacks, so this one's may not be real."]}, "run_times": {"this_property": ["r²SCAN single point with band energies, 9 runs (18 atoms, 252 k-points, spin-polarised): from 1.7 min (bands at 378 k-points) to 3.6 min (bands at 63 k-points) on 16 vCPUs, summing to 28 min.", "BoltzTraP2, band interpolation and Boltzmann transport, 4 runs (18 atoms, 22 bands): from 3 s (63 irreducible k-points) to 8 s (1,133 irreducible k-points) on 4 vCPUs (AMD EPYC), summing to 20 s.", "Together these used 7.4 vCPU-hours."]}}